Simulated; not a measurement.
{"material": "amorphous In₉₁Si₉ oxide", "family": "amorphous oxide semiconductors", "design": {"base": "In", "second": "Si", "second_percent": 9, "third": null, "third_percent": 0, "fourth": null, "fourth_percent": 0}, "nominal_atomic_percent": {"In": 35.76, "O": 60.71, "Si": 3.54}, "method": "One cell of this glass, which learned potentials quenched from the melt and DFT then relaxed. One cell's values scatter about the glass's. Springs kept the hot anions from pairing. So fast a quench leaves more disorder than a real glass has, and the composition may really crystallise or unmix. VASP then calculated the cells in r²SCAN+rVV10 at one k-point, without spin. A learned potential proposes how the ions follow a strain or a field, and directions in which it slides are pinned. That can leave one cell's modulus a fifth too high. The moduli are Voigt's averages, an upper bound. Neighbours are counted within 1.32 times the cation's usual distance to its three nearest anions, and their means are over the cations. The mean bond length averages each kind of bond's median. The formation energy is from the elements' crystals and molecules, with no correction. The electrons' responses are plain r²SCAN's. The spectrum is of independent electrons on a finer mesh, with the empty bands raised by HSE06's shift. Tauc's line is fitted where α is 30,000 to 200,000 per cm, and no gap is given where it ends well below the cells' lowest transitions. The index is at 633 nm, from ε∞ in a finite field, with that spectrum's dispersion.", "check_against_measurements": {"summary": "Against measurements on dense films and bulk glasses of oxides and oxynitrides, this method's mean error, and its root-mean-square error in a change, were: density 1% low and 5% (45 cases); Young's modulus 18% low and 21% (29 cases); index 1% high and 3% (34 cases); dielectric constant κ 3% low and 37% (76 cases); Tauc gap 13% low and 23% (31 cases, and 1 with no value). Over amorphous materials of all sorts, they were 1% high and 2% for 50 bond lengths, and 1% high and 13% for 53 coordination numbers. No formation energy or thermal conductivity was compared.", "properties": {"density": {"bar": "met", "least_change_taken_as_resolved": "12%"}, "Young's modulus": {"bar": "missed, with an error in a change of 21% (23% among films), against a bar of 11% and 64% for predicting no change", "least_change_taken_as_resolved": "26%"}, "refractive index": {"bar": "missed, with an error in a change of 4.1% among films, against a bar of 3.5% and 19% for predicting no change", "least_change_taken_as_resolved": "7%"}, "dielectric constant κ": {"bar": "missed, with an error in a change of 37% (45% among films), against a bar of 15% and 90% for predicting no change", "least_change_taken_as_resolved": "57%"}, "mean bond length": {"bar": "missed, with an error in a change of 2.7% among films, against a bar of 2% and 22% for predicting no change", "least_change_taken_as_resolved": "4%"}, "mean coordination number": {"bar": "missed, with an error in a change of 13% (15% among films), against a bar of 10% and 69% for predicting no change", "least_change_taken_as_resolved": "17%"}}}, "atoms_in_the_cell": {"In": 36, "O": 62, "Si": 4}, "density_g_per_cm3": 6.459, "youngs_modulus_gpa": 101.573, "mean_coordination": 5.375, "mean_bond_length_angstrom": 2.11, "formation_energy_ev_per_atom": -1.918, "bulk_modulus_gpa": 99.865, "shear_modulus_gpa": 38.171, "failures": [], "structure_from_the_learned_potential": {"cubic_cell_side_angstrom": 11.056, "positions_angstrom": {"In": [[2.776, 9.732, 8.684], [8.115, 5.015, 5.043], [3.763, 1.603, 3.287], [5.379, 7.402, 10.582], [8.623, 6.946, 9.521], [3.325, 0.507, 6.096], [8.49, 1.301, 6.58], [5.443, 4.195, 3.0], [2.98, 9.243, 4.052], [10.275, 2.869, 2.19], [7.839, 1.309, 0.65], [0.081, 10.526, 3.206], [2.178, 2.455, 8.506], [5.403, 8.19, 7.513], [5.774, 7.412, 2.613], [3.998, 6.269, 5.025], [8.115, 5.226, 1.337], [3.01, 6.093, 8.868], [2.17, 8.209, 0.818], [10.814, 5.116, 7.485], [0.285, 5.605, 0.177], [5.36, 1.265, 8.871], [5.002, 3.631, 10.825], [8.576, 8.755, 1.04], [10.823, 10.605, 10.596], [6.123, 9.856, 4.924], [2.371, 4.859, 2.39], [0.665, 2.998, 5.286], [10.035, 2.701, 9.674], [4.857, 4.017, 6.965], [2.049, 1.91, 0.716], [7.905, 10.178, 9.148], [10.885, 6.143, 3.791], [4.953, 10.677, 0.526], [9.168, 8.431, 6.528], [0.287, 10.814, 6.579]], "O": [[7.293, 8.933, 3.214], [9.077, 3.101, 0.475], [3.388, 0.484, 1.582], [8.403, 1.622, 2.674], [10.988, 7.518, 5.466], [9.535, 6.814, 7.739], [9.479, 10.347, 7.407], [8.414, 7.197, 4.967], [1.466, 10.495, 4.889], [1.182, 8.949, 7.323], [0.967, 3.795, 1.11], [4.509, 10.584, 9.577], [6.928, 5.642, 3.377], [7.04, 0.519, 7.923], [7.045, 8.968, 6.532], [5.872, 2.088, 3.3], [7.32, 0.482, 4.901], [1.357, 4.678, 4.183], [7.095, 10.283, 0.387], [4.616, 4.291, 4.939], [2.441, 7.595, 5.253], [7.025, 4.767, 6.897], [0.643, 1.406, 2.43], [5.999, 3.371, 8.787], [4.361, 10.874, 4.303], [10.134, 4.732, 5.543], [1.112, 6.5, 2.012], [1.623, 9.73, 10.467], [1.916, 0.469, 7.731], [3.124, 4.243, 8.06], [4.435, 5.582, 10.446], [3.681, 3.293, 1.95], [9.349, 8.962, 10.09], [0.55, 3.1, 7.375], [1.765, 6.776, 10.427], [6.431, 4.088, 1.175], [1.661, 9.246, 2.505], [3.941, 7.978, 9.087], [4.863, 8.189, 4.324], [0.697, 1.527, 10.152], [7.83, 2.902, 4.98], [3.408, 2.382, 10.202], [4.123, 6.007, 2.841], [10.357, 1.333, 5.538], [9.543, 9.583, 4.496], [4.092, 9.729, 6.829], [1.465, 6.341, 7.338], [4.611, 6.314, 7.018], [4.276, 1.939, 7.248], [9.459, 6.46, 0.303], [9.537, 7.635, 2.665], [10.846, 4.597, 9.489], [9.115, 0.74, 10.045], [4.405, 8.559, 1.078], [2.544, 2.056, 4.894], [8.635, 3.008, 8.063], [7.726, 5.089, 9.554], [6.992, 7.194, 0.913], [9.982, 10.303, 1.451], [9.541, 4.698, 2.863], [6.828, 8.159, 9.188], [5.912, 1.594, 10.969]], "Si": [[7.347, 1.779, 3.915], [1.259, 7.629, 6.38], [7.423, 4.102, 8.336], [8.706, 8.341, 3.844]]}}, "structure_relaxed_by_dft": {"cubic_cell_side_angstrom": 11.043, "positions_angstrom": {"In": [[2.773, 9.715, 8.679], [8.1, 5.005, 5.022], [3.751, 1.599, 3.285], [5.376, 7.421, 10.566], [8.616, 6.953, 9.522], [3.31, 0.504, 6.086], [8.491, 1.307, 6.572], [5.437, 4.183, 2.983], [2.976, 9.233, 4.043], [10.259, 2.87, 2.193], [7.834, 1.314, 0.645], [0.07, 10.529, 3.215], [2.166, 2.446, 8.508], [5.399, 8.169, 7.5], [5.764, 7.409, 2.607], [3.984, 6.252, 5.006], [8.104, 5.224, 1.33], [3.007, 6.077, 8.857], [2.168, 8.202, 0.831], [10.787, 5.095, 7.481], [0.286, 5.601, 0.185], [5.351, 1.257, 8.851], [5.009, 3.627, 10.796], [8.56, 8.768, 1.043], [10.814, 10.599, 10.588], [6.106, 9.844, 4.934], [2.363, 4.857, 2.394], [0.657, 2.994, 5.286], [10.03, 2.698, 9.658], [4.847, 4.014, 6.953], [2.049, 1.922, 0.723], [7.902, 10.169, 9.121], [10.866, 6.133, 3.797], [4.95, 10.68, 0.535], [9.154, 8.407, 6.525], [0.284, 10.797, 6.579]], "O": [[7.273, 8.937, 3.208], [9.072, 3.109, 0.473], [3.375, 0.484, 1.577], [8.406, 1.617, 2.672], [10.962, 7.5, 5.47], [9.518, 6.791, 7.737], [9.47, 10.333, 7.414], [8.392, 7.184, 4.953], [1.465, 10.472, 4.895], [1.183, 8.93, 7.324], [0.966, 3.792, 1.12], [4.5, 10.566, 9.575], [6.911, 5.645, 3.36], [7.038, 0.537, 7.906], [7.048, 8.952, 6.531], [5.864, 2.07, 3.284], [7.315, 0.472, 4.904], [1.374, 4.674, 4.198], [7.087, 10.27, 0.386], [4.62, 4.274, 4.921], [2.43, 7.581, 5.24], [7.012, 4.769, 6.874], [0.645, 1.413, 2.443], [6.001, 3.365, 8.762], [4.355, 10.862, 4.286], [10.12, 4.716, 5.532], [1.101, 6.498, 2.027], [1.615, 9.704, 10.456], [1.911, 0.462, 7.733], [3.106, 4.226, 8.044], [4.469, 5.58, 10.404], [3.672, 3.287, 1.942], [9.355, 8.958, 10.081], [0.523, 3.064, 7.379], [1.785, 6.755, 10.432], [6.434, 4.069, 1.165], [1.645, 9.244, 2.506], [3.937, 7.966, 9.07], [4.859, 8.169, 4.33], [0.701, 1.523, 10.153], [7.817, 2.897, 4.972], [3.406, 2.385, 10.193], [4.114, 6.0, 2.824], [10.346, 1.325, 5.512], [9.534, 9.573, 4.5], [4.107, 9.727, 6.821], [1.461, 6.318, 7.333], [4.599, 6.298, 6.998], [4.28, 1.935, 7.221], [9.453, 6.448, 0.305], [9.519, 7.638, 2.652], [10.859, 4.588, 9.484], [9.104, 0.748, 10.024], [4.4, 8.557, 1.091], [2.528, 2.056, 4.887], [8.641, 3.024, 8.041], [7.72, 5.093, 9.542], [6.989, 7.194, 0.904], [9.97, 10.312, 1.454], [9.525, 4.694, 2.87], [6.83, 8.161, 9.172], [5.909, 1.591, 10.948]], "Si": [[7.339, 1.765, 3.909], [1.255, 7.61, 6.376], [7.419, 4.108, 8.316], [8.686, 8.34, 3.837]]}}, "run_times": ["melt and quench on the learned potential PET-MAD-S 1.6 (with VASP's single points, to correct its pressure), 3 runs (102 atoms): 3,044 to 6,302 s each on 16 vCPUs (AMD EPYC).", "r²SCAN+rVV10 relaxation in VASP, 6 runs (99 to 102 atoms): 715 to 2,675 s each on 16 vCPUs (AMD EPYC).", "r²SCAN response to a field in VASP, 4 runs (99 to 102 atoms): 1,784 to 3,260 s each on 16 vCPUs (AMD EPYC, Intel Xeon).", "r²SCAN+rVV10 force constants in VASP, 4 runs (99 to 102 atoms): 884 to 1,515 s each on 16 vCPUs (AMD EPYC).", "r²SCAN+rVV10 elastic constants in VASP, 5 runs (99 to 102 atoms): 1,430 to 2,498 s each on 16 vCPUs (AMD EPYC, Intel Xeon).", "HSE06 levels in VASP, 4 runs (99 to 102 atoms): 174 to 339 s each on 16 vCPUs (AMD EPYC, Intel Xeon).", "r²SCAN optical spectrum in VASP, 4 runs (99 to 102 atoms): 1,204 to 1,862 s each on 16 vCPUs (AMD EPYC, Intel Xeon).", "melt and quench on the learned potential PET-MAD-S 1.6, 2 runs (99 atoms): 2,994 to 3,432 s each on 16 vCPUs (AMD EPYC).", "r²SCAN+rVV10 elastic constants in VASP, with no result: 1,602 s on 16 vCPUs (Intel Xeon).", "melt and quench on the learned potential PET-MAD-S 1.6 (99 atoms): 9,247 s on 4 vCPUs (AMD EPYC)."]}